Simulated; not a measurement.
{"formula": "C4H6CuN8", "space_group": "P2_1/c", "property": "relaxed structure and formation energy", "method": {"name": "r²SCAN+rVV10", "program": "dft", "known_error": "On molecular and organic crystals with hydrogen in our tests, none with a Hubbard U, it put 14 formation energies 0.1 eV per atom below their measured enthalpies, and made volumes 5% too small, on average. Its competing phases and elements may have used any of our builds. Put on one zero, their energies agreed within 0.13 meV per atom in nine of ten, but about one magnetic run in fifty ended in another state."}, "notes": ["The hull is built from a list of measured and predicted phases of these elements, in the same method. Most of those were relaxed by a learned potential and then loosely by DFT, which in a few left the potential's cell as it was.", "In our tests the cohesive energies of 22 transition metals missed by 0.4 eV per atom on average, and a compound carries its elements' errors in proportion.", "The formation energy leaves out zero-point energy, which matters with so much hydrogen, and in our tests those of compounds rich in N–H bonds lay 0.06 to 0.19 eV per atom below their measured enthalpies.", "An organic compound can lie far above the hull and still keep, since its bonds change only over high barriers.", "The groups are judged by their atoms' distances, and leave out bonds to metals.", "A label such as C1 counts that element's sites, in the structure's order.", "The formation energy is relative to fcc Cu, graphite, N₂ molecules and H₂ molecules.", "Our list of phases has no other structure of this formula, so none was compared.", "Without a U, the gap in r²SCAN+rVV10 of a compound with moments on an open d shell can be several times too narrow.", "r²SCAN+rVV10 can choose the wrong magnetic order, or give one to a crystal that really has none."], "caution": "Some of these results are doubtful; see the notes after them.", "structure": {"cell": {"a": 6.709, "b": 9.668, "c": 6.736, "beta": 110.38}, "sites": [["Cu", "2a", 0, 0, 0], ["C", "4e", 0.1375, 0.2133, 0.4071], ["C", "4e", 0.2612, 0.505, 0.0179], ["N", "4e", 0.1141, 0.1667, 0.9052], ["N", "4e", 0.1482, 0.0826, 0.3792], ["N", "4e", 0.2788, 0.5922, 0.5501], ["N", "4e", 0.3565, 0.5941, 0.1282], ["H", "4e", 0.2956, 0.6905, 0.6088], ["H", "4e", 0.3075, 0.5959, 0.4107], ["H", "4e", 0.3938, 0.5317, 0.6522]], "relaxed_in": "r²SCAN+rVV10", "before_relaxation": {"source": "a measured one from the Crystallography Open Database", "space_group": "P2_1/c", "cell": {"a": 7.131, "b": 9.63, "c": 7.216, "beta": 113.78}, "sites": [["Cu", "2a", 0, 0, 0], ["C", "4e", 0.125, 0.2062, 0.4074], ["C", "4e", 0.2567, 0.507, 0.0168], ["N", "4e", 0.0903, 0.1789, 0.9206], ["N", "4e", 0.1511, 0.0777, 0.3688], ["N", "4e", 0.2685, 0.5835, 0.5449], ["N", "4e", 0.346, 0.5905, 0.1341], ["H", "4e", 0.281, 0.662, 0.59], ["H", "4e", 0.283, 0.583, 0.428], ["H", "4e", 0.351, 0.528, 0.629]]}}, "values": {"formation_energy_eV_per_atom": 0.035, "energy_above_hull_meV_per_atom": 222, "cohesive_energy_eV_per_atom": 4.56, "band_gap_eV": 1.78, "gap_is_direct": false, "least_direct_gap_eV": 1.99, "density_g_per_cm3": 1.86, "volume_Å3_per_atom": 10.78, "magnetic_order": "ferromagnetic", "kind_of_order_is_decided_in_this_method": false, "net_moment_μB_per_formula_unit": 1.0, "covalent_groups_of_non_metals_per_formula_unit": {"C2N3": 2, "NH3": 2}, "dimensions_of_bonding": 2, "is_polar": false, "nearest_neighbours_Å": {"N–H": 1.02, "C–N": 1.17, "Cu–N": 1.98}, "neighbours": {"Cu": "6 N (2 at 1.98, 2 at 1.99 and 2 at 2.53 Å) [CuN₆ octahedron, uneven bonds]", "C1 and C2": "2 N at 1.17 to 1.29 Å (171 to 173° apart)", "N1": "1 C at 1.17 Å and 1 Cu at 1.98 Å (C–N–Cu 150°)", "N2": "2 C at 1.28 and 1.29 Å (126° apart) and 1 Cu at 2.53 Å", "N3": "3 H at 1.02 Å and 1 Cu at 1.99 Å", "N4": "1 C at 1.17 Å", "H1, H2 and H3": "1 N at 1.02 Å, facing 1 N at 2.04 to 2.18 Å (N–H···N 159 to 179°)"}, "lowest_mixture_of_other_formulas": [{"formula": "C3H6N6", "space_group": "P2_1/c", "share_of_atoms": 0.789, "formation_energy_eV_per_atom": -0.23}, {"formula": "N2", "space_group": "P4_2/mnm", "share_of_atoms": 0.105, "formation_energy_eV_per_atom": -0.047, "structure_is_from": "the Materials Project"}, {"formula": "C", "share_of_atoms": 0.053}, {"formula": "Cu", "share_of_atoms": 0.053}], "energy_above_that_mixture_meV_per_atom": 222}, "measured": ["Measured at 298 K: a = 7.131 Å, b = 9.630 Å, c = 7.216 Å and β = 113.78° (Díaz et al., Acta Crystallographica E, 2012; COD 2236966). The relaxed volume is 9.7% smaller. In the measured cell, the relaxed fractional coordinates put the farthest atom 0.30 Å from its measured place.", "Measured: volume 11.93 Å³/atom (298 K, diffraction)."], "notes_on_the_results": {"notes": ["DFT reaches this structure both by itself and after a learned potential has taken the relaxation's first steps. No distortion of lower symmetry was looked for, except any that an order of spins or orbitals brings, so the crystal may be unstable against one.", "Another state ties with parallel spins, which are shown by convention.", "The lowest orders that were compared lie within 1 meV per magnetic atom of each other, so in this method the crystal would order only below about 10 K, if at all, unless other pairs of spins couple more strongly.", "Its volume ends 10% smaller and its cell's c ends 7% shorter than in the measured structure from which it began. The calculation leaves out thermal and zero-point expansion.", "The strongest bonds, judged by their lengths, form layers, and the shortest contact between those is N–H at 2.18 Å. Between atoms other than H it is C–N at 3.20 Å.", "The relaxed crystal is itself among the listed phases, one from the Materials Project, and the Materials Project or the COD lists a sample in its space group.", "The magnetic order is undecided, since the lowest states are too close to rank with confidence.", "The gap depends on the order: in r²SCAN+rVV10 and on the same k-points, another state, with opposed spins and no net moment, has a gap that is 0.08 eV wider.", "The band gap runs from the top of the valence bands at Γ in the majority spin to the bottom of the conduction bands at Γ in the other. The least direct gap within one spin lies at Γ."]}, "run_times": {"relaxation_and_ground_state": ["The learned potential PET-MAD, first guess at the structure, which DFT may not use (38 atoms): 14 s on 4 vCPUs (Intel Xeon).", "r²SCAN+rVV10 single point, 2 runs (38 atoms, 24 k-points, spin-polarised): 8 to 16 s each on 16 vCPUs.", "r²SCAN+rVV10 relaxation, 2 runs (38 atoms, spin-polarised): 20 s (16 k-points, 9 steps) and 28 s (24 k-points, 10 steps) on 16 vCPUs (AMD EPYC).", "r²SCAN+rVV10 relaxation, 5 runs (38 atoms, spin-polarised): from 11 s (20 k-points, 2 steps) to 40 s (24 k-points, 12 steps) on 16 vCPUs (AMD EPYC), summing to 1.9 min.", "r²SCAN+rVV10 single point, 18 runs (light settings): from 7 s (38 atoms, 24 k-points) to 42 s (76 atoms, 60 k-points, spin-polarised) on 16 vCPUs (AMD EPYC), summing to 5.2 min.", "r²SCAN+rVV10 single point with band energies, 2 runs (38 atoms, 96 k-points, spin-polarised): 23 s (bands at 16 k-points) and 31 s (bands at 70 k-points) on 16 vCPUs (AMD EPYC).", "Together these used 2.5 vCPU-hours."]}}